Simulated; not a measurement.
{"formula": "KAgHfTe2Se", "space_group": "P2_1/m", "property": "point defect", "of": {"defect": "Se on Te's site", "site": ["Te", "2e", 0.4067, 0.25, 0.6268]}, "method": {"name": "r²SCAN+rVV10 supercell at one k-point, searched from several starting structures in PBEsol, corrected for its size, and set against HSE06's band edges", "program": "VASP 6.6.1, with our DFT code for the band edges and the permittivity, and pydefect 0.10.1 for the correction"}, "notes": ["Charges from +2 to −2 were calculated, in a supercell of 48 atoms whose images lie 10.9 Å apart. There, at one mean-value k-point, away from Γ, VASP relaxed 16 defect structures with PBEsol, and then, with r²SCAN+rVV10, the best at each charge that the defect held. A relaxation stops, often at its first step in the second functional, once it is predicted to gain under 4 meV more in the first or 8 meV in the second, and that gain is counted. One that runs out of steps may have up to 50 meV left. The size correction (after Kumagai and Oba) uses a static permittivity of 9 to 25 by axis, from our DFT code's perturbation theory with r²SCAN. That functional gives this crystal a direct gap of only 0.35 eV, so the permittivity is a rough one, from a coarse k-mesh that avoids the points of high symmetry. Of two sites it is on the one that is lowest at a charge of 0, by 0.12 eV in PBEsol. Its other charges were started only there, and on another site its levels may differ.", "An electron that might trap itself beside it wasn't sought. Only the nearest neighbours are listed, so longer bonds may be left out.", "The remaining notes are on the crystal's structure and ground state.", "r²SCAN+rVV10 puts Cu's and Ag's filled d levels too high, so such a compound's gap is typically 0.6 to 1.1 eV too narrow, and can close."], "structure": {"cell": {"a": 8.557, "b": 4.096, "c": 10.297, "beta": 109.94}, "sites": [["K", "2e", 0.2404, 0.25, 0.2254], ["Ag", "2e", 0.4261, 0.25, 0.8989], ["Hf", "2e", 0.8219, 0.25, 0.3454], ["Te", "2e", 0.4067, 0.25, 0.6268], ["Te", "2e", 0.7803, 0.25, 0.0597], ["Se", "2e", 0.9594, 0.25, 0.627]], "relaxed_in": "r²SCAN+rVV10", "starting_structure": "a calculated one from the Open Quantum Materials Database"}, "values": {"host_band_gap_eV": 0.62, "stable_charges": [0], "transition_levels": [], "formation_energy_with_fermi_level_at_valence_band_top_eV": {"0": 0.0}, "formation_energy_with_fermi_level_in_mid_gap_eV": 0.0, "growth_for_these_energies": {"favours_the_defect": "most", "chemical_potentials_from_elements_at_0_K_eV": {"Se": -0.69, "Te": -0.07}, "in_equilibrium_with": ["solid HfSe₂ from the Materials Project", "solid KAg₃Te₂ from the Materials Project", "solid K₂HfSe₃ from OQMD"]}, "opposite_growth": {"chemical_potentials_from_elements_at_0_K_eV": {"Se": -0.85, "Te": 0.0}, "in_equilibrium_with": ["solid KAgHfTe₃ from OQMD"], "adds_to_formation_energy_eV": 0.23}}, "ground_state": {"method": "r²SCAN+rVV10", "program": "our DFT code", "energy_above_hull_meV_per_atom": 0, "magnetic_order": "none"}, "notes_on_the_results": {"notes": ["Aligned by the mean electrostatic potential, HSE06's valence-band top lies 0.20 eV below r²SCAN+rVV10's, and its conduction-band bottom 0.16 eV above r²SCAN+rVV10's, whose gap is 0.27 eV with the supercell's settings. These values leave out spin–orbit coupling, which narrows the ground state's gap by 0.04 eV. Unless it is said below, a deep level stays put while those edges move, so its depth changes by that edge's shift.", "The defect is neutral at every Fermi level, with no level in the gap.", "At a charge of 0, it has 1 Ag at 2.63 Å, 2 Hf at 2.69 Å and 2 K at 3.54 Å, where Te had 1 Ag at 2.75 Å, 2 Hf at 2.91 Å and 2 K at 3.53 Å."], "on_the_method": {"known_error": "This sort of defect wasn't checked systematically, but donors' levels deeper than 0.1 eV were 0.4 eV from measured ones on average, and anion vacancies' 0.6 eV; formation energies were 0.5 eV off for Schottky and Frenkel pairs, nearly all in halides, and a like calculation of neutral oxygen vacancies was 0.8 eV off."}}, "run_times": {"this_property": ["Our DFT code, r²SCAN single point, 2 runs (12 atoms): 18 s (32 k-points) and 43 s (120 k-points) on 4 vCPUs (Intel Xeon).", "Our DFT code, r²SCAN single point with band energies, 2 runs (12 atoms, 72 k-points): 15 s (bands at 120 k-points) and 21 s (bands at 37 k-points) on 16 vCPUs.", "Our DFT code, r²SCAN single point with band energies (12 atoms, 70 k-points, bands at 4 k-points): 27 s on 4 vCPUs (Intel Xeon).", "Our DFT code, HSE06 single point with band energies, 2 runs (12 atoms, 48 k-points): 6.0 min (bands at 3 k-points) and 6.5 min (bands at 5 k-points) on 16 vCPUs (Intel Xeon).", "Our DFT code, HSE06 single point (12 atoms, 48 k-points): 2.9 min on 16 vCPUs (Intel Xeon).", "Our DFT code, r²SCAN DFPT permittivity and Born charges with their ground state (12 atoms, 30 k-points): 5.8 min on 16 vCPUs (Intel Xeon).", "Our DFT code, r²SCAN DFPT Γ-point phonons with their ground state (12 atoms, 30 k-points): 23 min on 16 vCPUs (Intel Xeon).", "pydefect, finite-size charge corrections, 12 runs: 2 to 3 s each on 4 vCPUs (Intel Xeon), summing to 26 s.", "Its runs, timed or not, include those on the perfect crystal, and any on an element, but not those behind its hull of competing phases."]}}